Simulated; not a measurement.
{"material": "Cd(0001) on Ti₂N(101) (anti-rutile structure)", "family": "metal films on conducting carbides and nitrides", "design": {"metal": "Cd(0001)", "substrate": "Ti2N(101)"}, "interface": "Cd(0001) on Ti₂N(101) (anti-rutile structure)", "metal_structure": "hcp", "model": "A clean film on a clean face, at 0 K. It is strained to a common cell with at least six of its atoms to a layer, and never to a smaller one or a multiple of that, even where the two lattices match, so it usually meets the face at many different sites. The work of adhesion is the work to part them, or twice the metal's surface energy if that is less. The contact angle follows from it by the Young–Dupré equation.", "method": "r²SCAN+rVV10 with PAW at 450 eV, in the DFT code. The learned potential PET-MAD searched for the face's reconstruction and the film's placing, and DFT relaxed the lowest that it found, with the ceramic's lower half held and the film's outer layers rigid. There is no dipole correction. Each material's crystal and surface energy, and an insulator's band edges, were calculated once beforehand, and aren't among this design's timed runs.", "check_against_measurements": {"summary": "The work of adhesion was compared with published wetting, mostly read at second hand (Samsonov 1980, Xiao 1996, Nicholas 1998, Frage 2002, and others). Nearly all is of liquid drops, whose works were divided by 0.78, the median ratio of the liquids' measured tensions to the calculated surface energies. Only six pairs on these crystals were scored, too few for a verdict. Changes between Ag, Cu, Co and Ni on TiN were 0.89 J/m² off, against 1.68 for predicting none. The one change of substrate was 2.7 J/m² off, against a single doubtful angle for Co on ZrN, so the least change is supported only for a change of metal. On TiN and TiC, Ag, Cu, Co and Sn came out 0.5 to 1.2 J/m² too high. Pairs that reacted in the laboratory or were disputed were left out, though some are allowed here, such as Co on TiC. The angle was not scored, and the height is unchecked. Those six are all on the rock salt structure. Two that were found later, Cu on Mo₂C and Ag on Ti₂SnC, were missed by 0.1 and 0.2 J/m². The second was calculated to wet fully, so its value is just twice silver's surface energy. The other structures are unchecked, as are films of Sb, Bi and compounds.", "properties": {"work of adhesion": {"bar": "missed, with an error in a change of 1.30 J/m² where at most 0.45 was allowed, on 4 independent changes where 8 were needed", "least_change_taken_as_resolved": "1.5 J/m²"}}}, "caution": "Some of these results are doubtful; see the notes after them.", "work_of_adhesion_J_per_m2": 0.92, "work_to_part_J_per_m2": 2.15, "work_to_part_before_sides_relax_J_per_m2": 3.14, "work_to_part_by_PET_MAD_J_per_m2": 1.76, "given_back_as_sides_relax_J_per_m2": {"film": 0.67, "ceramic": 0.33}, "contact_angle_degrees": 0, "metal_surface_energy_J_per_m2": 0.46, "ceramic_surface_energy_mean_of_both_faces_J_per_m2": 2.99, "first_layer_above_highest_ceramic_atom_angstrom": 1.95, "first_layer_to_nearest_ceramic_atom": {"Cd–Ti": {"least_angstrom": 2.83, "mean_angstrom": 2.91, "film_atoms": 15, "film_atoms_near_the_least": 15, "near_means_within_angstrom": 0.35}, "Cd–N": {"least_angstrom": 2.54, "mean_angstrom": 3.11, "film_atoms": 15, "film_atoms_near_the_least": 7, "near_means_within_angstrom": 0.35}}, "in_the_top_angstrom_of_a_cell_of_the_bare_face": "2 Ti and 2 N", "area_angstrom2": 113.8, "film_principal_strains": [0.0302, -0.0353], "angle_as_laid_between_film_shortest_in_plane_bond_and_face_shortest_repeat_degrees": 7.4, "k_mesh": [4, 2, 1], "crystals": ["Ti₂N is indexed in P42/mnm, with a = 4.925 Å, c = 3.019 Å, as DFT relaxed it. It started from the Crystallography Open Database's entry 1100031, which PET-MAD relaxed first."], "structure_relaxed_by_PET_MAD": {"cell_angstrom": [[-5.776, 4.925, 0.0], [-11.553, -9.85, 0.0], [0.0, 0.0, 30.814]], "elements": ["Ti", "Ti", "Ti", "Ti", "Ti", "Ti", "Ti", "Ti", "N", "N", "N", "N", "N", "N", "N", "N", "Ti", "Ti", "Ti", "Ti", "Ti", "Ti", "Ti", "Ti", "Ti", "Ti", "Ti", "Ti", "Ti", "Ti", "Ti", "Ti", "N", "N", "N", "N", "N", "N", "N", "N", "Ti", "Ti", "Ti", "Ti", "Ti", "Ti", "Ti", "Ti", "Ti", "Ti", "Ti", "Ti", "Ti", "Ti", "Ti", "Ti", "N", "N", "N", "N", "N", "N", "N", "N", "Ti", "Ti", "Ti", "Ti", "Ti", "Ti", "Ti", "Ti", "Ti", "Ti", "Ti", "Ti", "Ti", "Ti", "Ti", "Ti", "N", "N", "N", "N", "N", "N", "N", "N", "Ti", "Ti", "Ti", "Ti", "Ti", "Ti", "Ti", "Ti", "Cd", "Cd", "Cd", "Cd", "Cd", "Cd", "Cd", "Cd", "Cd", "Cd", "Cd", "Cd", "Cd", "Cd", "Cd", "Cd", "Cd", "Cd", "Cd", "Cd", "Cd", "Cd", "Cd", "Cd", "Cd", "Cd", "Cd", "Cd", "Cd", "Cd", "Cd", "Cd", "Cd", "Cd", "Cd", "Cd", "Cd", "Cd", "Cd", "Cd", "Cd", "Cd", "Cd", "Cd", "Cd", "Cd", "Cd", "Cd", "Cd", "Cd", "Cd", "Cd", "Cd", "Cd", "Cd", "Cd", "Cd", "Cd", "Cd", "Cd"], "positions_angstrom": [[-10.02, -1.518, 5.503], [-10.02, -6.443, 5.503], [-4.244, 3.407, 5.503], [-4.244, -1.518, 5.503], [-7.138, -0.95, 5.5], [-7.138, -5.875, 5.5], [-12.914, -5.875, 5.5], [-1.361, -0.95, 5.5], [-5.99, -2.518, 5.941], [-11.767, -2.518, 5.941], [-11.767, -7.443, 5.941], [-5.99, 2.407, 5.941], [-8.88, -4.868, 5.941], [-14.656, -4.868, 5.941], [-3.103, 0.056, 5.941], [-8.88, 0.056, 5.941], [-7.734, -3.369, 6.743], [-13.51, -3.369, 6.743], [-1.957, 1.556, 6.743], [-7.734, 1.556, 6.743], [-10.623, -4.019, 6.745], [-10.623, -8.944, 6.745], [-4.846, 0.906, 6.745], [-4.846, -4.019, 6.745], [-5.91, -1.486, 7.863], [-11.686, -1.486, 7.863], [-11.686, -6.412, 7.863], [-5.91, 3.438, 7.863], [-8.798, -0.977, 7.863], [-8.798, -5.902, 7.863], [-14.575, -5.902, 7.863], [-3.022, -0.977, 7.863], [-7.61, -2.47, 8.602], [-13.387, -2.47, 8.602], [-13.387, -7.395, 8.602], [-7.61, 2.455, 8.602], [-10.498, -4.918, 8.602], [-16.274, -4.918, 8.602], [-4.722, 0.007, 8.602], [-10.498, 0.007, 8.602], [-9.263, -3.463, 9.362], [-15.039, -3.463, 9.362], [-3.486, 1.462, 9.362], [-9.263, 1.462, 9.362], [-6.374, -3.924, 9.362], [-12.151, -3.924, 9.362], [-12.151, -8.849, 9.362], [-6.374, 1.001, 9.362], [-7.542, -1.46, 10.415], [-7.544, -6.383, 10.411], [-13.316, -6.388, 10.413], [-1.765, -1.466, 10.416], [-10.432, -0.998, 10.415], [-10.432, -5.921, 10.412], [-4.65, 3.926, 10.412], [-4.654, -1.003, 10.414], [-9.189, -2.435, 11.193], [-9.188, -7.362, 11.185], [-3.408, 2.484, 11.187], [-3.412, -2.447, 11.191], [-6.304, -4.939, 11.187], [-12.077, -4.94, 11.186], [-0.52, -0.024, 11.183], [-6.298, -0.023, 11.194], [-10.813, -3.484, 11.934], [-10.814, -8.409, 11.924], [-5.036, 1.439, 11.924], [-5.031, -3.495, 11.944], [-7.921, -3.886, 11.94], [-13.702, -3.896, 11.934], [-2.149, 1.018, 11.928], [-7.92, 1.026, 11.941], [-9.143, -1.422, 13.03], [-9.136, -6.357, 13.017], [-14.888, -6.376, 13.03], [-3.345, -1.452, 13.028], [-6.24, -1.029, 13.031], [-12.038, -1.022, 13.012], [-12.016, -5.934, 13.02], [-6.235, 3.9, 13.018], [-10.805, -2.496, 13.729], [-10.787, -7.42, 13.727], [-5.011, 2.426, 13.725], [-5.0, -2.513, 13.741], [-7.914, -4.871, 13.733], [-13.679, -4.889, 13.736], [-2.118, 0.024, 13.747], [-7.89, 0.051, 13.74], [-6.55, -3.572, 14.522], [-12.355, -3.554, 14.496], [-12.332, -8.484, 14.442], [-6.549, 1.359, 14.526], [-9.467, -3.819, 14.513], [-15.226, -3.831, 14.473], [-3.689, 1.082, 14.441], [-9.414, 1.135, 14.557], [-10.907, 3.91, 15.885], [-7.74, 0.955, 17.271], [-10.343, 6.383, 17.219], [-11.019, 1.449, 17.307], [-10.897, -0.988, 15.817], [-13.796, 3.458, 15.834], [-13.798, -1.48, 15.888], [-11.328, -3.349, 17.291], [-14.173, 0.992, 17.276], [-17.229, -3.472, 17.29], [-14.209, -4.034, 17.228], [-16.72, -0.978, 15.89], [-19.545, -6.301, 15.946], [-16.655, -5.916, 15.872], [-19.593, -1.773, 16.087], [-11.016, 2.483, 19.981], [-8.323, 1.585, 19.986], [-11.441, 5.394, 19.82], [-13.188, 0.343, 19.899], [-10.537, -0.665, 19.313], [-13.602, 3.406, 19.143], [-15.517, -1.514, 18.999], [-12.929, -2.602, 19.774], [-15.934, 1.336, 19.947], [-18.123, -3.6, 20.016], [-15.315, -4.487, 19.91], [-18.324, -0.756, 19.122], [-8.836, 4.374, 18.793], [-17.64, -6.326, 18.91], [-20.748, -2.453, 19.747], [-9.408, 2.665, 22.529], [-6.712, 1.68, 22.529], [-9.793, 5.62, 22.529], [-11.718, 0.695, 22.529], [-9.022, -0.29, 22.529], [-12.103, 3.65, 22.529], [-14.029, -1.275, 22.529], [-11.333, -2.26, 22.529], [-14.414, 1.68, 22.529], [-16.339, -3.245, 22.529], [-13.644, -4.23, 22.529], [-16.724, -0.29, 22.529], [-18.65, -5.215, 22.529], [-15.954, -6.2, 22.529], [-19.035, -2.26, 22.529], [-11.076, 2.336, 25.314], [-8.381, 1.352, 25.314], [-11.461, 5.292, 25.314], [-13.387, 0.366, 25.314], [-10.691, -0.618, 25.314], [-13.772, 3.322, 25.314], [-15.697, -1.603, 25.314], [-13.002, -2.588, 25.314], [-16.082, 1.352, 25.314], [-18.008, -3.573, 25.314], [-15.312, -4.558, 25.314], [-18.393, -0.618, 25.314], [-8.766, 4.306, 25.314], [-17.623, -6.528, 25.314], [-20.704, -2.588, 25.314]]}, "structure_relaxed_by_DFT": {"cell_angstrom": [[-5.776, 4.925, 0.0], [-11.553, -9.85, 0.0], [0.0, 0.0, 30.814]], "elements": ["Ti", "Ti", "Ti", "Ti", "Ti", "Ti", "Ti", "Ti", "N", "N", "N", "N", "N", "N", "N", "N", "Ti", "Ti", "Ti", "Ti", "Ti", "Ti", "Ti", "Ti", "Ti", "Ti", "Ti", "Ti", "Ti", "Ti", "Ti", "Ti", "N", "N", "N", "N", "N", "N", "N", "N", "Ti", "Ti", "Ti", "Ti", "Ti", "Ti", "Ti", "Ti", "Ti", "Ti", "Ti", "Ti", "Ti", "Ti", "Ti", "Ti", "N", "N", "N", "N", "N", "N", "N", "N", "Ti", "Ti", "Ti", "Ti", "Ti", "Ti", "Ti", "Ti", "Ti", "Ti", "Ti", "Ti", "Ti", "Ti", "Ti", "Ti", "N", "N", "N", "N", "N", "N", "N", "N", "Ti", "Ti", "Ti", "Ti", "Ti", "Ti", "Ti", "Ti", "Cd", "Cd", "Cd", "Cd", "Cd", "Cd", "Cd", "Cd", "Cd", "Cd", "Cd", "Cd", "Cd", "Cd", "Cd", "Cd", "Cd", "Cd", "Cd", "Cd", "Cd", "Cd", "Cd", "Cd", "Cd", "Cd", "Cd", "Cd", "Cd", "Cd", "Cd", "Cd", "Cd", "Cd", "Cd", "Cd", "Cd", "Cd", "Cd", "Cd", "Cd", "Cd", "Cd", "Cd", "Cd", "Cd", "Cd", "Cd", "Cd", "Cd", "Cd", "Cd", "Cd", "Cd", "Cd", "Cd", "Cd", "Cd", "Cd", "Cd"], "positions_angstrom": [[-10.02, -1.518, 5.503], [-10.02, -6.443, 5.503], [-4.244, 3.407, 5.503], [-4.244, -1.518, 5.503], [-7.138, -0.95, 5.5], [-7.138, -5.875, 5.5], [-12.914, -5.875, 5.5], [-1.361, -0.95, 5.5], [-5.99, -2.518, 5.941], [-11.767, -2.518, 5.941], [-11.767, -7.443, 5.941], [-5.99, 2.407, 5.941], [-8.88, -4.868, 5.941], [-14.656, -4.868, 5.941], [-3.103, 0.056, 5.941], [-8.88, 0.056, 5.941], [-7.734, -3.369, 6.743], [-13.51, -3.369, 6.743], [-1.957, 1.556, 6.743], [-7.734, 1.556, 6.743], [-10.623, -4.019, 6.745], [-10.623, -8.944, 6.745], [-4.846, 0.906, 6.745], [-4.846, -4.019, 6.745], [-5.91, -1.486, 7.863], [-11.686, -1.486, 7.863], [-11.686, -6.412, 7.863], [-5.91, 3.438, 7.863], [-8.798, -0.977, 7.863], [-8.798, -5.902, 7.863], [-14.575, -5.902, 7.863], [-3.022, -0.977, 7.863], [-7.61, -2.47, 8.602], [-13.387, -2.47, 8.602], [-13.387, -7.395, 8.602], [-7.61, 2.455, 8.602], [-10.498, -4.918, 8.602], [-16.274, -4.918, 8.602], [-4.722, 0.007, 8.602], [-10.498, 0.007, 8.602], [-9.263, -3.463, 9.362], [-15.039, -3.463, 9.362], [-3.486, 1.462, 9.362], [-9.263, 1.462, 9.362], [-6.374, -3.924, 9.362], [-12.151, -3.924, 9.362], [-12.151, -8.849, 9.362], [-6.374, 1.001, 9.362], [-7.545, -1.456, 10.411], [-7.549, -6.381, 10.407], [-13.32, -6.388, 10.411], [-1.768, -1.463, 10.413], [-10.437, -1.003, 10.409], [-10.435, -5.927, 10.409], [-4.653, 3.921, 10.41], [-4.656, -1.005, 10.411], [-9.194, -2.434, 11.188], [-9.193, -7.363, 11.184], [-3.411, 2.482, 11.187], [-3.417, -2.448, 11.188], [-6.31, -4.939, 11.181], [-12.083, -4.944, 11.185], [-0.522, -0.026, 11.182], [-6.301, -0.025, 11.192], [-10.82, -3.488, 11.919], [-10.823, -8.411, 11.918], [-5.04, 1.434, 11.919], [-5.036, -3.497, 11.931], [-7.93, -3.885, 11.927], [-13.712, -3.898, 11.923], [-2.156, 1.016, 11.921], [-7.923, 1.03, 11.931], [-9.151, -1.419, 13.017], [-9.136, -6.357, 13.014], [-14.894, -6.376, 13.026], [-3.348, -1.455, 13.022], [-6.247, -1.032, 13.025], [-12.046, -1.024, 12.996], [-12.023, -5.935, 13.017], [-6.237, 3.892, 13.01], [-10.812, -2.503, 13.704], [-10.784, -7.414, 13.722], [-5.004, 2.421, 13.726], [-5.002, -2.522, 13.723], [-7.908, -4.865, 13.72], [-13.68, -4.891, 13.729], [-2.111, 0.019, 13.741], [-7.893, 0.051, 13.727], [-6.55, -3.567, 14.516], [-12.374, -3.534, 14.487], [-12.333, -8.479, 14.428], [-6.552, 1.37, 14.51], [-9.477, -3.832, 14.492], [-15.237, -3.845, 14.469], [-3.689, 1.063, 14.436], [-9.414, 1.123, 14.545], [-10.92, 3.906, 15.848], [-7.683, 0.917, 17.22], [-10.316, 6.388, 17.181], [-10.975, 1.402, 17.247], [-10.885, -1.008, 15.751], [-13.797, 3.45, 15.785], [-13.809, -1.467, 15.858], [-11.338, -3.326, 17.247], [-14.168, 1.013, 17.233], [-17.197, -3.43, 17.221], [-14.187, -4.04, 17.193], [-16.732, -0.958, 15.848], [-19.575, -6.311, 15.927], [-16.671, -5.913, 15.842], [-19.594, -1.74, 16.013], [-11.053, 2.484, 19.88], [-8.319, 1.67, 19.881], [-11.48, 5.373, 19.762], [-13.268, 0.353, 19.862], [-10.553, -0.541, 19.586], [-13.698, 3.411, 19.188], [-15.545, -1.512, 18.917], [-12.964, -2.579, 19.705], [-15.984, 1.354, 19.861], [-18.126, -3.611, 19.923], [-15.352, -4.516, 19.841], [-18.342, -0.723, 19.189], [-8.828, 4.421, 18.795], [-17.64, -6.334, 18.821], [-20.77, -2.486, 19.762], [-9.408, 2.651, 22.416], [-6.712, 1.666, 22.416], [-9.793, 5.606, 22.416], [-11.719, 0.681, 22.416], [-9.023, -0.304, 22.416], [-12.104, 3.636, 22.416], [-14.029, -1.289, 22.416], [-11.334, -2.274, 22.416], [-14.414, 1.666, 22.416], [-16.34, -3.259, 22.416], [-13.644, -4.244, 22.416], [-16.725, -0.304, 22.416], [-18.65, -5.229, 22.416], [-15.955, -6.214, 22.416], [-19.035, -2.274, 22.416], [-11.077, 2.323, 25.202], [-8.381, 1.338, 25.202], [-11.462, 5.278, 25.202], [-13.387, 0.353, 25.202], [-10.692, -0.632, 25.202], [-13.772, 3.308, 25.202], [-15.698, -1.617, 25.202], [-13.002, -2.602, 25.202], [-16.083, 1.338, 25.202], [-18.008, -3.587, 25.202], [-15.313, -4.572, 25.202], [-18.394, -0.632, 25.202], [-8.766, 4.293, 25.202], [-17.623, -6.542, 25.202], [-20.704, -2.602, 25.202]]}, "work_of_adhesion_is_capped": "The calculated work to part is larger than the metal's own work of cohesion, so the work of adhesion is the latter. The work to part is the interface's, and a margin of under about 0.1 J/m² doesn't settle which would break first.", "notes_on_the_results": {"warnings": ["The first layer's atoms have moved sideways against one another by 1.0 Å in rms, so that layer has turned or rearranged under the rest of the film, and the results are for that structure. In PET-MAD this placing takes 1.76 J/m² to part, against a median of 1.76 for all 16.", "The ceramic's top, from which the height is taken, is at its highest Ti, and 0.28 Å above the bare face's. Of the atoms in its outer 1 Å, 8 of 8 Ti have risen by 0.16 to 0.28 Å and 7 of 8 N have sunk by 0.10 to 0.13 Å. The rest have kept their heights within 0.1 Å.", "Relaxed from where they part, the two sides would give 2.29 J/m². The work to part is less, since a side lies lower when it's relaxed as it was first made."]}, "run_times": ["search of a film's placings with PET-MAD (156 atoms): 266 s on 16 vCPUs (AMD EPYC).", "r²SCAN+rVV10 relaxation of a slab, 6 runs (60 to 156 atoms): 82 to 2,484 s each on 16 vCPUs (AMD EPYC, Intel Xeon)."]}